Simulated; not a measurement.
{"formula": "LiTiSi2O6", "space_group": "C2/c", "property": "magnetic ordering temperature, exchange couplings and magnons", "method": {"name": "r²SCAN+U (U = 1.4 eV on Ti) fit to collinear orders' energies, with a classical Monte Carlo", "program": "The DFT code and UppASD 6.0.2", "known_error": "On oxides and fluorides with a U it was mostly too low, and came within a quarter of the measured ordering temperature for 7 of 9 in our first test but only 1 of 11 in a second, where it gave 0.1 to 2 times the measured one, and it was far too high for a ferromagnetic iodide."}, "notes": ["These values belong to the calculated collinear order, which may well not be the real one, and another order would have others.", "The couplings are from the energies of collinear orders, with the relaxed crystal held. 15 runs were made, in cells of up to 40 atoms. The k-meshes have 24 to 45 points.", "The Curie–Weiss temperature is much rougher than an ordering temperature, and can have the wrong sign where couplings compete.", "A coupling's neighbours are the number of such pairs that an atom of its first site has, on average.", "With the same couplings, quantum spins S would have mean-field and Curie–Weiss temperatures (S + 1)/S times as large as these classical ones.", "With a U the couplings and magnons may still be too strong. Classical spins order too low, which can hide that in the temperature.", "The remaining notes are on the crystal's structure and ground state.", "The measured crystal that matches it was made under high pressure, and may be only metastable at normal pressure.", "r²SCAN+U can choose the wrong magnetic order, or give one to a crystal that really has none.", "A U can give moments to a compound with one d electron that really has none, as it does the metal SrVO₃, and VO₂, whose ions really pair."], "caution": "The crystal's structure or ground state is in some doubt; see the notes after the results.", "structure": {"cell": {"a": 9.617, "b": 8.879, "c": 5.335, "beta": 109.93}, "sites": [["Li", "4e", 0, 0.2503, 0.25], ["Ti", "4e", 0, 0.5987, 0.25], ["Si", "8f", 0.1992, 0.088, 0.7266], ["O", "8f", 0.1193, 0.4159, 0.1586], ["O", "8f", 0.1255, 0.2513, 0.6558], ["O", "8f", 0.1433, -0.0079, 0.4498]], "relaxed_in": "r²SCAN+U (U = 1.4 eV on Ti)", "starting_structure": "a measured one from the Crystallography Open Database"}, "values": {"curie_temperature_K": 2.4, "mean_field_temperature_K": 4.5, "curie_weiss_temperature_K": 4.5, "model_keeps_the_order": true, "magnon_bandwidth_meV": 4.5, "spin_wave_stiffness_meV_Å2": 5.4, "exchange_stiffness_pJ_per_m": 0.02, "mean_spins_with_what_they_induce_μB": {"Ti": 1.0}, "chief_couplings": [{"pair": "Ti–Ti", "distance_Å": 3.19, "neighbours": 2, "J_meV": 0.47}, {"pair": "Ti–Ti", "distance_Å": 5.34, "neighbours": 2, "J_meV": -0.04}, {"pair": "Ti–Ti", "distance_Å": 5.36, "neighbours": 2, "J_meV": 0.05}, {"pair": "Ti–Ti", "distance_Å": 6.54, "neighbours": 4, "J_meV": 0.05}]}, "ground_state": {"method": "r²SCAN+U", "program": "dft", "energy_above_hull_meV_per_atom": 0, "magnetic_order": "ferromagnetic", "kind_of_order_is_decided_in_this_method": false}, "notes_on_the_results": {"notes": ["They are fitted to E = −Σ J e·e over pairs of unit vectors, so a positive J favours parallel spins. There are 6 couplings, out to 7.3 Å, which take in those of longer bonds. Of the couplings, 2 are too small to tell from none, and taken as none. The fit misses the energies by 0.01 meV per spin, where those energies span 1.1 meV per spin.", "All of one atom's couplings add up to: Ti +1.15 meV.", "In the model this order is stable against every small turn, so no spiral, canting or other order lies lower.", "The magnons are from linear spin-wave theory without anisotropy. Their stiffness is the geometric mean of three principal values that run from 4.5 to 6.5 meV Å².", "The remaining notes are on the crystal's structure and ground state.", "The magnetic order is undecided, since the lowest states are too close to rank with confidence."]}, "run_times": {"this_property": ["r²SCAN+U single point, 2 runs (20 atoms, 45 k-points, spin-polarised): 20 to 27 s each on 4 vCPUs (AMD EPYC).", "r²SCAN+U single point, 13 runs (40 atoms, spin-polarised): from 11 s (24 k-points) to 17 s (30 k-points) on 16 vCPUs (AMD EPYC), summing to 3.0 min.", "UppASD, classical Heisenberg Monte Carlo temperature scan with the model's ground state and spin waves (2 spins and 10 couplings per cell, supercells of some thousands of spins): 39 s on 16 vCPUs (AMD EPYC).", "Together these used 62 vCPU-minutes."]}}